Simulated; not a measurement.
{"formula": "BiAlSbO6", "space_group": "P-31c", "property": "lattice thermal conductivity", "of": {"temperature_K": 300}, "method": {"name": "harmonic phonons by finite displacements in r²SCAN", "program": "Our DFT code for the forces and phonopy 4.13 for the interpolation, with our own scripts for the force constants and sums", "known_error": "In our tests of r²SCAN, 11 of 136 crystals with a measured structure had an imaginary mode, and in 7 crystals whose lowest mode was at 20i to 73i cm⁻¹, VASP's lay within 9 cm⁻¹ of it."}, "notes": ["The electrons are smeared by 0.15 eV, which weakens any anomaly that comes from the Fermi surface.", "In a metal an imaginary mode can depend on the functional: in our test on a compound without moments, one of about 70i cm⁻¹ in r²SCAN was a real 75 in PBEsol.", "The k-points can move a metal's low modes far: in our tests a denser mesh raised one by half in one metal, and made a large imaginary one real in another.", "The vibrations are calculated without spin–orbit coupling, which can shift them with such heavy atoms.", "The remaining notes are on the crystal's structure and ground state.", "By the formula's charges, its Bi or Sb has a partly filled s shell, so in the real crystal those ions may split into two valences and open a gap. In our tests BaBiO₃, SrBiO₃ and BiO₂ were metals with one Bi site, but had gaps in lower forms with two."], "caution": "Some of these results are doubtful; see the notes after them.", "structure": {"cell": {"a": 5.117, "c": 9.436}, "sites": [["Bi", "2b", 0, 0, 0], ["Al", "2c", "1/3", "2/3", 0.25], ["Sb", "2d", "2/3", "1/3", 0.25], ["O", "12i", 0.0106, 0.368, 0.1392]], "relaxed_in": "r²SCAN", "starting_structure": "a calculated one from the Alexandria database"}, "values": {"conductivity_W_per_m_K": null}, "ground_state": {"method": "r²SCAN", "program": "our DFT code", "energy_above_hull_meV_per_atom": 70, "magnetic_order": "none"}, "notes_on_the_results": {"notes": ["No conductivity was calculated, since the Boltzmann equation needs every phonon to be real.", "The imaginary modes weren't calculated again with more k-points, although too few can make one where the bands are steep.", "There are imaginary modes at 1 of the 4 wavevectors that were calculated. The lowest calculated mode is 356i cm⁻¹ at Γ. It has 100% of its kinetic energy on O. O moves furthest. So the crystal, as calculated, would distort at 0 K."]}, "run_times": {"this_property": ["Our DFT code, r²SCAN single point, 48 runs: from 15 s (18 atoms, 216 k-points) to 50 s (36 atoms, 108 k-points) on 16 vCPUs (AMD EPYC), summing to 27 min.", "phonopy, phonon spectrum and thermal properties from given force constants (18 atoms): 2 s on 4 vCPUs (AMD EPYC).", "phonopy, phonon density of states from given force constants (18 atoms): 1 s on 4 vCPUs (AMD EPYC).", "Together these used 7.3 vCPU-hours."]}}